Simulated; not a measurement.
{"formula": "Ba2SrCaPd", "space_group": "P4/mmm", "property": "Bader charges", "method": {"name": "r²SCAN, with Bader's analysis of the density", "program": "our DFT code", "known_error": "In our tests on over 100 crystals, our DFT code's and VASP's mean charges of an element differed by 0.01 e in the median, and by about 0.3 e at most, in perchlorates, where our DFT code's match a calculation with all the electrons."}, "notes": ["A Bader charge is not an oxidation state: in a salt it's usually smaller, and in an alloy it also counts how the atoms share the space.", "Our own script averages the atoms' charges, and gives any maximum of the density on a bond between two like atoms of a non-metal or metalloid to those atoms.", "Electrons between the atoms, as in an electride, count as an atom's unless the density has a maximum there."], "structure": {"cell": {"a": 6.323, "c": 5.901}, "sites": [["Ba", "2e", 0, 0.5, 0.5], ["Sr", "1a", 0, 0, 0], ["Ca", "1c", 0.5, 0.5, 0], ["Pd", "1d", 0.5, 0.5, 0.5]], "relaxed_in": "r²SCAN", "starting_structure": "a calculated one from the Alexandria database"}, "values": {"mean_charges_e": {"Ba": 0.87, "Sr": -0.34, "Ca": 0.66, "Pd": -2.06}, "mean_basin_volumes_Å3": {"Ba": 40.1, "Sr": 69.1, "Ca": 36.3, "Pd": 50.2}}, "ground_state": {"method": "r²SCAN", "program": "our DFT code", "energy_above_hull_meV_per_atom": 52, "magnetic_order": "none"}, "run_times": {"this_property": ["Our DFT code, r²SCAN single point with Bader charges (5 atoms, 360 k-points): 11 s on 4 vCPUs (AMD EPYC)."]}}